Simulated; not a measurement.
{"formula": "Mg2Al4Si5O18", "space_group": "Cccm", "property": "infrared spectrum", "method": {"name": "r²SCAN, from the harmonic vibrations at Γ and the Born charges", "program": "dft", "known_error": "In our tests of r²SCAN on 200 measured infrared and Raman lines of 41 crystals, half of the frequencies were within 1.6% and nine in ten within 7%, soft ones worst, but no intensity was compared with a measurement."}, "notes": ["By symmetry, the optical modes are 23Ag + 25B1g + 19B2g + 20B3g, seen in Raman spectra alone; 18B1u + 24B2u + 25B3u, seen in infrared spectra alone; and 17Au, seen in neither.", "Only a few kinds of bond are examined in naming a mode's motion, so it may also stretch others.", "The lines are at their harmonic, transverse frequencies. Stability away from Γ wasn't calculated. Intensities are areas, averaged over directions and for a mole of the formula as it's written. A relative one has the largest as 100, and is null where symmetry forbids the line. Brackets give the direction of the field that is absorbed. Only the main shares of the kinetic energy are given.", "The remaining notes are on the crystal's structure and ground state.", "The gap in r²SCAN is typically 20 to 30% too narrow, by our tests."], "caution": "The crystal's structure or ground state is in some doubt; see the notes after the results.", "structure": {"cell": {"a": 9.721, "b": 17.09, "c": 9.37}, "sites": [["Mg", "8h", 0, 0.1624, 0.25], ["Al", "8k", 0.25, 0.25, 0.25], ["Al", "8l", 0.1916, 0.0508, 0], ["Si", "4a", 0, 0, 0.25], ["Si", "8l", 0.0781, 0.3071, 0], ["Si", "8l", 0.2381, 0.6355, 0], ["O", "8l", 0.0797, 0.6648, 0], ["O", "8l", 0.1851, 0.3774, 0], ["O", "8l", 0.2499, 0.5435, 0], ["O", "16m", 0.0836, 0.0625, 0.1511], ["O", "16m", 0.1028, 0.2524, 0.1413], ["O", "16m", 0.189, 0.1737, 0.3584]], "relaxed_in": "r²SCAN", "starting_structure": "a calculated one from the Materials Project"}, "values": {"infrared_active_lines": 67, "strongest_line_cm-1": 904, "its_intensity_km_per_mol": 3435, "total_intensity_km_per_mol": 20639, "highest_polar_longitudinal_frequency_cm-1": 1240, "lines": [{"frequency_cm-1": 91, "symmetry": "B2g", "relative_intensity": null, "raman_active": true, "kinetic_energy": "O 68%, Si 17%"}, {"frequency_cm-1": 93, "symmetry": "B3g", "relative_intensity": null, "raman_active": true, "kinetic_energy": "O 74%, Al 17%"}, {"frequency_cm-1": 104, "symmetry": "B1u (∥ c)", "relative_intensity": 0, "raman_active": false, "kinetic_energy": "O 63%, Si 19%, Al 19%"}, {"frequency_cm-1": 108, "symmetry": "Au", "relative_intensity": null, "raman_active": false, "kinetic_energy": "O 60%, Al 24%, Si 15%"}, {"frequency_cm-1": 108, "symmetry": "B3g", "relative_intensity": null, "raman_active": true, "kinetic_energy": "O 77%"}, {"frequency_cm-1": 121, "symmetry": "B2g", "relative_intensity": null, "raman_active": true, "kinetic_energy": "O 95%"}, {"frequency_cm-1": 121, "symmetry": "B1g", "relative_intensity": null, "raman_active": true, "kinetic_energy": "O 72%, Al 18%"}, {"frequency_cm-1": 123, "symmetry": "B3u (∥ a)", "relative_intensity": 0, "raman_active": false, "kinetic_energy": "O 69%, Al 18%"}, {"frequency_cm-1": 123, "symmetry": "B3g", "relative_intensity": null, "raman_active": true, "kinetic_energy": "O 89%"}, {"frequency_cm-1": 129, "symmetry": "Ag", "relative_intensity": null, "raman_active": true, "kinetic_energy": "O 69%, Si 26%"}, {"frequency_cm-1": 156, "symmetry": "B2g", "relative_intensity": null, "raman_active": true, "kinetic_energy": "O 60%, Mg 22%"}, {"frequency_cm-1": 156, "symmetry": "B2u (∥ b)", "relative_intensity": 0, "raman_active": false, "kinetic_energy": "O 91%"}, {"frequency_cm-1": 157, "symmetry": "Ag", "relative_intensity": null, "raman_active": true, "kinetic_energy": "O 86%"}, {"frequency_cm-1": 162, "symmetry": "B1g", "relative_intensity": null, "raman_active": true, "kinetic_energy": "O 77%, Si 21%"}, {"frequency_cm-1": 164, "symmetry": "B3u (∥ a)", "relative_intensity": 0, "raman_active": false, "kinetic_energy": "O 57%, Si 25%, Al 17%"}, {"frequency_cm-1": 167, "symmetry": "B2u (∥ b)", "relative_intensity": 0, "raman_active": false, "kinetic_energy": "O 67%, Si 24%"}, {"frequency_cm-1": 168, "symmetry": "B1u (∥ c)", "relative_intensity": 1, "raman_active": false, "kinetic_energy": "O 92%"}, {"frequency_cm-1": 171, "symmetry": "B3u (∥ a)", "relative_intensity": 0, "raman_active": false, "kinetic_energy": "O 66%, Si 16%"}, {"frequency_cm-1": 172, "symmetry": "B3g", "relative_intensity": null, "raman_active": true, "kinetic_energy": "O 47%, Mg 28%, Al 16%"}, {"frequency_cm-1": 181, "symmetry": "Au", "relative_intensity": null, "raman_active": false, "kinetic_energy": "O 91%"}, {"frequency_cm-1": 182, "symmetry": "B1g", "relative_intensity": null, "raman_active": true, "kinetic_energy": "O 32%, Si 28%, Al 21%"}, {"frequency_cm-1": 184, "symmetry": "B3g", "relative_intensity": null, "raman_active": true, "kinetic_energy": "O 42%, Mg 29%, Al 21%"}, {"frequency_cm-1": 188, "symmetry": "B1u (∥ c)", "relative_intensity": 0, "raman_active": false, "kinetic_energy": "O 86%"}, {"frequency_cm-1": 189, "symmetry": "B3u (∥ a)", "relative_intensity": 2, "raman_active": false, "kinetic_energy": "O 54%, Al 20%, Mg 16%"}, {"frequency_cm-1": 189, "symmetry": "B2u (∥ b)", "relative_intensity": 0, "raman_active": false, "kinetic_energy": "O 45%, Al 23%, Mg 17%"}, {"frequency_cm-1": 190, "symmetry": "B2g", "relative_intensity": null, "raman_active": true, "kinetic_energy": "O 81%"}, {"frequency_cm-1": 191, "symmetry": "Au", "relative_intensity": null, "raman_active": false, "kinetic_energy": "O 89%"}, {"frequency_cm-1": 196, "symmetry": "B2g", "relative_intensity": null, "raman_active": true, "kinetic_energy": "O 84%"}, {"frequency_cm-1": 198, "symmetry": "B1u (∥ c)", "relative_intensity": 0, "raman_active": false, "kinetic_energy": "O 92%"}, {"frequency_cm-1": 210, "symmetry": "B3g", "relative_intensity": null, "raman_active": true, "kinetic_energy": "O 73%, Si 23%"}, {"frequency_cm-1": 215, "symmetry": "B2g", "relative_intensity": null, "raman_active": true, "kinetic_energy": "O 82%"}, {"frequency_cm-1": 215, "symmetry": "Au", "relative_intensity": null, "raman_active": false, "kinetic_energy": "O 94%"}, {"frequency_cm-1": 239, "symmetry": "B1g", "relative_intensity": null, "raman_active": true, "kinetic_energy": "O 69%, Mg 18%"}, {"frequency_cm-1": 239, "symmetry": "Ag", "relative_intensity": null, "raman_active": true, "kinetic_energy": "O 52%, Si 28%"}, {"frequency_cm-1": 241, "symmetry": "B3g", "relative_intensity": null, "raman_active": true, "kinetic_energy": "O 68%, Mg 15%"}, {"frequency_cm-1": 241, "symmetry": "B3u (∥ a)", "relative_intensity": 0, "raman_active": false, "kinetic_energy": "Mg 53%, O 38%"}, {"frequency_cm-1": 244, "symmetry": "B1u (∥ c)", "relative_intensity": 0, "raman_active": false, "kinetic_energy": "O 70%, Mg 20%"}, {"frequency_cm-1": 246, "symmetry": "B1g", "relative_intensity": null, "raman_active": true, "kinetic_energy": "O 63%, Si 25%"}, {"frequency_cm-1": 247, "symmetry": "B1u (∥ c)", "relative_intensity": 4, "raman_active": false, "kinetic_energy": "Mg 61%, O 29%"}, {"frequency_cm-1": 248, "symmetry": "B2u (∥ b)", "relative_intensity": 0, "raman_active": false, "kinetic_energy": "O 74%, Si 15%"}, {"frequency_cm-1": 258, "symmetry": "B2u (∥ b)", "relative_intensity": 0, "raman_active": false, "kinetic_energy": "O 81%"}, {"frequency_cm-1": 258, "symmetry": "B2g", "relative_intensity": null, "raman_active": true, "kinetic_energy": "O 76%, Si 19%"}, {"frequency_cm-1": 259, "symmetry": "B3g", "relative_intensity": null, "raman_active": true, "kinetic_energy": "O 74%, Al 16%"}, {"frequency_cm-1": 260, "symmetry": "Ag", "relative_intensity": null, "raman_active": true, "kinetic_energy": "O 43%, Al 30%, Si 27%"}, {"frequency_cm-1": 260, "symmetry": "Au", "relative_intensity": null, "raman_active": false, "kinetic_energy": "O 88%"}, {"frequency_cm-1": 264, "symmetry": "B3u (∥ a)", "relative_intensity": 0, "raman_active": false, "kinetic_energy": "O 64%, Al 17%"}, {"frequency_cm-1": 269, "symmetry": "B1g", "relative_intensity": null, "raman_active": true, "kinetic_energy": "Mg 45%, O 40%"}, {"frequency_cm-1": 280, "symmetry": "B2g", "relative_intensity": null, "raman_active": true, "kinetic_energy": "O 51%, Al 43%"}, {"frequency_cm-1": 290, "symmetry": "B2u (∥ b)", "relative_intensity": 0, "raman_active": false, "kinetic_energy": "O 76%, Al 16%"}, {"frequency_cm-1": 291, "symmetry": "Au", "relative_intensity": null, "raman_active": false, "kinetic_energy": "O 83%"}, {"frequency_cm-1": 293, "symmetry": "Ag", "relative_intensity": null, "raman_active": true, "kinetic_energy": "O 82%"}, {"frequency_cm-1": 294, "symmetry": "B1g", "relative_intensity": null, "raman_active": true, "kinetic_energy": "O 56%, Si 18%, Mg 15%"}, {"frequency_cm-1": 297, "symmetry": "B1u (∥ c)", "relative_intensity": 0, "raman_active": false, "kinetic_energy": "O 46%, Mg 44%"}, {"frequency_cm-1": 298, "symmetry": "B3g", "relative_intensity": null, "raman_active": true, "kinetic_energy": "Mg 32%, Al 31%, O 30%"}, {"frequency_cm-1": 298, "symmetry": "B1g", "relative_intensity": null, "raman_active": true, "kinetic_energy": "O 79%"}, {"frequency_cm-1": 305, "symmetry": "B3g", "relative_intensity": null, "raman_active": true, "kinetic_energy": "O 53%, Al 18%, Mg 17%"}, {"frequency_cm-1": 307, "symmetry": "Ag", "relative_intensity": null, "raman_active": true, "kinetic_energy": "O 63%, Al 21%, Si 15%"}, {"frequency_cm-1": 321, "symmetry": "B2u (∥ b)", "relative_intensity": 1, "raman_active": false, "kinetic_energy": "O 61%, Al 25%"}, {"frequency_cm-1": 322, "symmetry": "Au", "relative_intensity": null, "raman_active": false, "kinetic_energy": "Mg 72%, O 21%"}, {"frequency_cm-1": 323, "symmetry": "Ag", "relative_intensity": null, "raman_active": true, "kinetic_energy": "O 72%, Al 22%"}, {"frequency_cm-1": 329, "symmetry": "B2g", "relative_intensity": null, "raman_active": true, "kinetic_energy": "O 65%, Al 24%"}, {"frequency_cm-1": 332, "symmetry": "B3u (∥ a)", "relative_intensity": 0, "raman_active": false, "kinetic_energy": "O 42%, Mg 34%, Si 18%"}, {"frequency_cm-1": 337, "symmetry": "B1g", "relative_intensity": null, "raman_active": true, "kinetic_energy": "O 54%, Mg 35%"}, {"frequency_cm-1": 337, "symmetry": "B3u (∥ a)", "relative_intensity": 0, "raman_active": false, "kinetic_energy": "O 94%"}, {"frequency_cm-1": 340, "symmetry": "B1u (∥ c)", "relative_intensity": 3, "raman_active": false, "kinetic_energy": "O 46%, Mg 38%"}, {"frequency_cm-1": 351, "symmetry": "B1g", "relative_intensity": null, "raman_active": true, "kinetic_energy": "O 49%, Mg 40%"}, {"frequency_cm-1": 358, "symmetry": "B2u (∥ b)", "relative_intensity": 0, "raman_active": false, "kinetic_energy": "O 56%, Al 19%"}, {"frequency_cm-1": 360, "symmetry": "Ag", "relative_intensity": null, "raman_active": true, "kinetic_energy": "Mg 48%, O 48%"}, {"frequency_cm-1": 360, "symmetry": "B3u (∥ a)", "relative_intensity": 0, "raman_active": false, "kinetic_energy": "O 58%, Si 16%"}, {"frequency_cm-1": 363, "symmetry": "Ag", "relative_intensity": null, "raman_active": true, "kinetic_energy": "O 86%"}, {"frequency_cm-1": 364, "symmetry": "B2u (∥ b)", "relative_intensity": 0, "raman_active": false, "kinetic_energy": "O 56%, Mg 20%, Al 15%"}, {"frequency_cm-1": 366, "symmetry": "B1u (∥ c)", "relative_intensity": 34, "raman_active": false, "kinetic_energy": "O 68%, Al 25%"}, {"frequency_cm-1": 367, "symmetry": "Au", "relative_intensity": null, "raman_active": false, "kinetic_energy": "O 61%, Al 30%"}, {"frequency_cm-1": 377, "symmetry": "B3u (∥ a)", "relative_intensity": 6, "raman_active": false, "kinetic_energy": "O 53%, Mg 24%, Al 17%"}, {"frequency_cm-1": 380, "symmetry": "B3g", "relative_intensity": null, "raman_active": true, "kinetic_energy": "Mg 51%, O 32%"}, {"frequency_cm-1": 387, "symmetry": "B2g", "relative_intensity": null, "raman_active": true, "kinetic_energy": "Mg 39%, Al 29%, O 26%"}, {"frequency_cm-1": 395, "symmetry": "B2g", "relative_intensity": null, "raman_active": true, "kinetic_energy": "Al 40%, O 36%, Mg 18%"}, {"frequency_cm-1": 399, "symmetry": "B3u (∥ a)", "relative_intensity": 0, "raman_active": false, "kinetic_energy": "O 57%, Al 37%"}, {"frequency_cm-1": 400, "symmetry": "B2u (∥ b)", "relative_intensity": 0, "raman_active": false, "kinetic_energy": "O 62%, Al 22%, Si 16%"}, {"frequency_cm-1": 413, "symmetry": "B2u (∥ b)", "relative_intensity": 26, "raman_active": false, "kinetic_energy": "O 41%, Mg 21%, Al 19%"}, {"frequency_cm-1": 415, "symmetry": "B1g", "relative_intensity": null, "raman_active": true, "kinetic_energy": "O 52%, Al 36%"}, {"frequency_cm-1": 426, "symmetry": "Ag", "relative_intensity": null, "raman_active": true, "kinetic_energy": "O 56%, Al 17%, Si 17%"}, {"frequency_cm-1": 426, "symmetry": "B3u (∥ a)", "relative_intensity": 32, "raman_active": false, "kinetic_energy": "O 49%, Si 19%, Mg 17%"}, {"frequency_cm-1": 441, "symmetry": "B2u (∥ b)", "relative_intensity": 22, "raman_active": false, "kinetic_energy": "O 54%, Al 24%"}, {"frequency_cm-1": 453, "symmetry": "B1g", "relative_intensity": null, "raman_active": true, "kinetic_energy": "O 55%, Si 27%"}, {"frequency_cm-1": 455, "symmetry": "B2g", "relative_intensity": null, "raman_active": true, "kinetic_energy": "O 63%, Si 36%"}, {"frequency_cm-1": 456, "symmetry": "B3g", "relative_intensity": null, "raman_active": true, "kinetic_energy": "O 82%, Si 16%"}, {"frequency_cm-1": 461, "symmetry": "Au", "relative_intensity": null, "raman_active": false, "kinetic_energy": "O 48%, Al 37%"}, {"frequency_cm-1": 468, "symmetry": "B3g", "relative_intensity": null, "raman_active": true, "kinetic_energy": "O 80%, Si 16%"}, {"frequency_cm-1": 468, "symmetry": "Au", "relative_intensity": null, "raman_active": false, "kinetic_energy": "O 69%"}, {"frequency_cm-1": 476, "symmetry": "Ag", "relative_intensity": null, "raman_active": true, "kinetic_energy": "O 56%, Al 27%"}, {"frequency_cm-1": 478, "symmetry": "B3u (∥ a)", "relative_intensity": 10, "raman_active": false, "kinetic_energy": "O 69%, Si 25%"}, {"frequency_cm-1": 480, "symmetry": "B1u (∥ c)", "relative_intensity": 3, "raman_active": false, "kinetic_energy": "O 78%, Si 18%"}, {"frequency_cm-1": 485, "symmetry": "B1u (∥ c)", "relative_intensity": 0, "raman_active": false, "kinetic_energy": "O 80%"}, {"frequency_cm-1": 487, "symmetry": "B1g", "relative_intensity": null, "raman_active": true, "kinetic_energy": "O 56%, Si 29%"}, {"frequency_cm-1": 487, "symmetry": "B3g", "relative_intensity": null, "raman_active": true, "kinetic_energy": "O 72%, Si 20%"}, {"frequency_cm-1": 488, "symmetry": "B2g", "relative_intensity": null, "raman_active": true, "kinetic_energy": "O 83%"}, {"frequency_cm-1": 497, "symmetry": "B3u (∥ a)", "relative_intensity": 0, "raman_active": false, "kinetic_energy": "O 59%, Si 24%"}, {"frequency_cm-1": 500, "symmetry": "B1u (∥ c)", "relative_intensity": 0, "raman_active": false, "kinetic_energy": "O 59%, Si 31%"}, {"frequency_cm-1": 525, "symmetry": "Au", "relative_intensity": null, "raman_active": false, "kinetic_energy": "O 76%, Si 22%"}, {"frequency_cm-1": 528, "symmetry": "B2u (∥ b)", "relative_intensity": 0, "raman_active": false, "kinetic_energy": "O 54%, Al 33%"}, {"frequency_cm-1": 538, "symmetry": "B1g", "relative_intensity": null, "raman_active": true, "kinetic_energy": "O 87%"}, {"frequency_cm-1": 552, "symmetry": "Ag", "relative_intensity": null, "raman_active": true, "kinetic_energy": "O 64%, Al 28%"}, {"frequency_cm-1": 562, "symmetry": "B1g", "relative_intensity": null, "raman_active": true, "kinetic_energy": "O 76%, Si 24%"}, {"frequency_cm-1": 565, "symmetry": "B2u (∥ b)", "relative_intensity": 3, "raman_active": false, "kinetic_energy": "Si 40%, O 40%, Al 19%"}, {"frequency_cm-1": 574, "symmetry": "Au", "relative_intensity": null, "raman_active": false, "kinetic_energy": "O 80%"}, {"frequency_cm-1": 575, "symmetry": "B1u (∥ c)", "relative_intensity": 0, "raman_active": false, "kinetic_energy": "O 80%, Si 19%"}, {"frequency_cm-1": 577, "symmetry": "Ag", "relative_intensity": null, "raman_active": true, "kinetic_energy": "O 85%"}, {"frequency_cm-1": 577, "symmetry": "B3u (∥ a)", "relative_intensity": 7, "raman_active": false, "kinetic_energy": "O 39%, Si 35%, Al 26%"}, {"frequency_cm-1": 595, "symmetry": "B1g", "relative_intensity": null, "raman_active": true, "kinetic_energy": "O 46%, Al 38%, Si 16%"}, {"frequency_cm-1": 596, "symmetry": "B3u (∥ a)", "relative_intensity": 0, "raman_active": false, "kinetic_energy": "O 42%, Al 37%, Si 20%"}, {"frequency_cm-1": 616, "symmetry": "Au", "relative_intensity": null, "raman_active": false, "kinetic_energy": "O 81%"}, {"frequency_cm-1": 623, "symmetry": "B1u (∥ c)", "relative_intensity": 11, "raman_active": false, "kinetic_energy": "Al 53%, O 29%, Si 18%"}, {"frequency_cm-1": 625, "symmetry": "Ag", "relative_intensity": null, "raman_active": true, "kinetic_energy": "O 47%, Al 31%, Si 20%"}, {"frequency_cm-1": 625, "symmetry": "B3g", "relative_intensity": null, "raman_active": true, "kinetic_energy": "Al 50%, O 28%, Si 22%"}, {"frequency_cm-1": 650, "symmetry": "B3g", "relative_intensity": null, "raman_active": true, "kinetic_energy": "O 41%, Al 34%, Si 25%"}, {"frequency_cm-1": 655, "symmetry": "B2g", "relative_intensity": null, "raman_active": true, "kinetic_energy": "O 40%, Al 33%, Si 26%"}, {"frequency_cm-1": 661, "symmetry": "B3u (∥ a)", "relative_intensity": 0, "raman_active": false, "kinetic_energy": "Al 39%, O 31%, Si 30%"}, {"frequency_cm-1": 669, "symmetry": "Ag", "relative_intensity": null, "raman_active": true, "kinetic_energy": "O 56%, Si 24%, Al 20%"}, {"frequency_cm-1": 678, "symmetry": "B2u (∥ b)", "relative_intensity": 5, "raman_active": false, "kinetic_energy": "O 36%, Si 35%, Al 29%"}, {"frequency_cm-1": 691, "symmetry": "B1g", "relative_intensity": null, "raman_active": true, "kinetic_energy": "Al 46%, Si 33%, O 21%"}, {"frequency_cm-1": 696, "symmetry": "Au", "relative_intensity": null, "raman_active": false, "kinetic_energy": "Al 40%, O 33%, Si 26%"}, {"frequency_cm-1": 705, "symmetry": "B1u (∥ c)", "relative_intensity": 0, "raman_active": false, "kinetic_energy": "Al 42%, O 31%, Si 27%"}, {"frequency_cm-1": 707, "symmetry": "B2u (∥ b)", "relative_intensity": 1, "raman_active": false, "kinetic_energy": "Si 57%, Al 32%"}, {"frequency_cm-1": 715, "symmetry": "Ag", "relative_intensity": null, "raman_active": true, "kinetic_energy": "Al 40%, Si 35%, O 25%"}, {"frequency_cm-1": 720, "symmetry": "B1g", "relative_intensity": null, "raman_active": true, "kinetic_energy": "O 37%, Si 33%, Al 29%"}, {"frequency_cm-1": 723, "symmetry": "Ag", "relative_intensity": null, "raman_active": true, "kinetic_energy": "Si 64%, O 31%"}, {"frequency_cm-1": 743, "symmetry": "B1g", "relative_intensity": null, "raman_active": true, "kinetic_energy": "Si 63%, O 23%"}, {"frequency_cm-1": 745, "symmetry": "B3g", "relative_intensity": null, "raman_active": true, "kinetic_energy": "Al 54%, O 29%, Si 15%"}, {"frequency_cm-1": 749, "symmetry": "B3u (∥ a)", "relative_intensity": 6, "raman_active": false, "kinetic_energy": "Si 43%, Al 36%, O 21%"}, {"frequency_cm-1": 759, "symmetry": "B2g", "relative_intensity": null, "raman_active": true, "kinetic_energy": "O 39%, Al 37%, Si 23%"}, {"frequency_cm-1": 767, "symmetry": "B2u (∥ b)", "relative_intensity": 18, "raman_active": false, "kinetic_energy": "O 43%, Si 30%, Al 26%"}, {"frequency_cm-1": 770, "symmetry": "B3u (∥ a)", "relative_intensity": 27, "raman_active": false, "kinetic_energy": "Si 41%, Al 32%, O 26%"}, {"frequency_cm-1": 805, "symmetry": "B2g", "relative_intensity": null, "raman_active": true, "kinetic_energy": "O 48%, Al 36%, Si 16%"}, {"frequency_cm-1": 827, "symmetry": "B2u (∥ b)", "relative_intensity": 0, "raman_active": false, "kinetic_energy": "O 51%, Al 28%, Si 21%"}, {"frequency_cm-1": 897, "symmetry": "B3g", "relative_intensity": null, "raman_active": true, "kinetic_energy": "O 66%, Si 33%", "motion": "stretches Si–O"}, {"frequency_cm-1": 902, "symmetry": "B2g", "relative_intensity": null, "raman_active": true, "kinetic_energy": "O 66%, Si 33%", "motion": "stretches Si–O"}, {"frequency_cm-1": 903, "symmetry": "B3g", "relative_intensity": null, "raman_active": true, "kinetic_energy": "O 70%, Si 29%", "motion": "stretches Si–O"}, {"frequency_cm-1": 904, "symmetry": "B1u (∥ c)", "relative_intensity": 100, "raman_active": false, "kinetic_energy": "O 68%, Si 29%", "motion": "stretches Si–O"}, {"frequency_cm-1": 905, "symmetry": "Au", "relative_intensity": null, "raman_active": false, "kinetic_energy": "O 68%, Si 29%", "motion": "stretches Si–O"}, {"frequency_cm-1": 908, "symmetry": "B3u (∥ a)", "relative_intensity": 10, "raman_active": false, "kinetic_energy": "O 79%, Si 17%", "motion": "stretches Si–O"}, {"frequency_cm-1": 923, "symmetry": "Ag", "relative_intensity": null, "raman_active": true, "kinetic_energy": "O 76%, Si 15%", "motion": "stretches Si–O"}, {"frequency_cm-1": 936, "symmetry": "B1u (∥ c)", "relative_intensity": 34, "raman_active": false, "kinetic_energy": "O 65%, Si 35%", "motion": "stretches Si–O"}, {"frequency_cm-1": 954, "symmetry": "B1g", "relative_intensity": null, "raman_active": true, "kinetic_energy": "O 71%, Si 25%", "motion": "stretches Si–O"}, {"frequency_cm-1": 955, "symmetry": "B3u (∥ a)", "relative_intensity": 47, "raman_active": false, "kinetic_energy": "O 72%, Si 24%", "motion": "stretches Si–O"}, {"frequency_cm-1": 961, "symmetry": "B2u (∥ b)", "relative_intensity": 49, "raman_active": false, "kinetic_energy": "O 71%, Si 24%", "motion": "stretches Si–O"}, {"frequency_cm-1": 971, "symmetry": "B3g", "relative_intensity": null, "raman_active": true, "kinetic_energy": "O 74%, Si 23%", "motion": "stretches Si–O"}, {"frequency_cm-1": 973, "symmetry": "B2u (∥ b)", "relative_intensity": 0, "raman_active": false, "kinetic_energy": "O 82%", "motion": "stretches Si–O"}, {"frequency_cm-1": 974, "symmetry": "Ag", "relative_intensity": null, "raman_active": true, "kinetic_energy": "O 94%", "motion": "stretches Si–O"}, {"frequency_cm-1": 980, "symmetry": "Au", "relative_intensity": null, "raman_active": false, "kinetic_energy": "O 89%", "motion": "stretches Si–O"}, {"frequency_cm-1": 981, "symmetry": "B2g", "relative_intensity": null, "raman_active": true, "kinetic_energy": "O 73%, Si 26%", "motion": "stretches Si–O"}, {"frequency_cm-1": 982, "symmetry": "B1g", "relative_intensity": null, "raman_active": true, "kinetic_energy": "O 85%", "motion": "stretches Si–O"}, {"frequency_cm-1": 1003, "symmetry": "B2g", "relative_intensity": null, "raman_active": true, "kinetic_energy": "O 65%, Si 35%", "motion": "stretches Si–O"}, {"frequency_cm-1": 1006, "symmetry": "B3u (∥ a)", "relative_intensity": 0, "raman_active": false, "kinetic_energy": "O 77%, Si 18%", "motion": "stretches Si–O"}, {"frequency_cm-1": 1012, "symmetry": "Ag", "relative_intensity": null, "raman_active": true, "kinetic_energy": "O 80%, Si 19%", "motion": "stretches Si–O"}, {"frequency_cm-1": 1016, "symmetry": "B1u (∥ c)", "relative_intensity": 0, "raman_active": false, "kinetic_energy": "O 72%, Si 28%", "motion": "stretches Si–O"}, {"frequency_cm-1": 1022, "symmetry": "B1g", "relative_intensity": null, "raman_active": true, "kinetic_energy": "O 70%, Si 23%", "motion": "stretches Si–O"}, {"frequency_cm-1": 1032, "symmetry": "B2u (∥ b)", "relative_intensity": 6, "raman_active": false, "kinetic_energy": "O 66%, Si 32%", "motion": "stretches Si–O"}, {"frequency_cm-1": 1059, "symmetry": "Au", "relative_intensity": null, "raman_active": false, "kinetic_energy": "O 69%, Si 30%", "motion": "stretches Si–O"}, {"frequency_cm-1": 1119, "symmetry": "Ag", "relative_intensity": null, "raman_active": true, "kinetic_energy": "O 74%, Si 21%", "motion": "stretches Si–O"}, {"frequency_cm-1": 1120, "symmetry": "B1g", "relative_intensity": null, "raman_active": true, "kinetic_energy": "O 74%, Si 22%", "motion": "stretches Si–O"}, {"frequency_cm-1": 1141, "symmetry": "B3u (∥ a)", "relative_intensity": 2, "raman_active": false, "kinetic_energy": "O 79%, Si 16%", "motion": "stretches Si–O"}, {"frequency_cm-1": 1146, "symmetry": "B2u (∥ b)", "relative_intensity": 36, "raman_active": false, "kinetic_energy": "O 76%, Si 19%", "motion": "stretches Si–O"}, {"frequency_cm-1": 1163, "symmetry": "B3u (∥ a)", "relative_intensity": 14, "raman_active": false, "kinetic_energy": "O 85%", "motion": "stretches Si–O"}, {"frequency_cm-1": 1168, "symmetry": "B1g", "relative_intensity": null, "raman_active": true, "kinetic_energy": "O 80%, Si 19%", "motion": "stretches Si–O"}, {"frequency_cm-1": 1169, "symmetry": "B2u (∥ b)", "relative_intensity": 20, "raman_active": false, "kinetic_energy": "O 80%, Si 19%", "motion": "stretches Si–O"}, {"frequency_cm-1": 1173, "symmetry": "Ag", "relative_intensity": null, "raman_active": true, "kinetic_energy": "O 84%", "motion": "stretches Si–O"}, {"frequency_cm-1": 1178, "symmetry": "B3u (∥ a)", "relative_intensity": 40, "raman_active": false, "kinetic_energy": "O 73%, Si 27%", "motion": "stretches Si–O"}, {"frequency_cm-1": 1181, "symmetry": "B2u (∥ b)", "relative_intensity": 12, "raman_active": false, "kinetic_energy": "O 77%, Si 20%", "motion": "stretches Si–O"}, {"frequency_cm-1": 1194, "symmetry": "Ag", "relative_intensity": null, "raman_active": true, "kinetic_energy": "O 73%, Si 25%", "motion": "stretches Si–O"}, {"frequency_cm-1": 1200, "symmetry": "B1g", "relative_intensity": null, "raman_active": true, "kinetic_energy": "O 77%, Si 21%", "motion": "stretches Si–O"}]}, "ground_state": {"method": "r²SCAN", "program": "dft", "energy_above_hull_meV_per_atom": 0, "magnetic_order": "none"}, "notes_on_the_results": {"notes": ["The Born charges, as means over directions and each element's atoms, are 2.07 for Mg, 2.69 for Al, 3.17 for Si and −1.71 for O. A line's dipole needn't follow from the mean Born charges, since their principal values run from 2.15 to 3.27 for Al, from 2.43 to 3.81 for Si and from −3.28 to −1.02 for O.", "The remaining notes are on the crystal's structure and ground state.", "Learned potentials relaxed some other structures of this formula and put them higher, and DFT didn't calculate them, so one may still be lower."]}, "run_times": {"this_property": ["r²SCAN DFPT Γ-point phonons, permittivity and Born charges with their ground state (58 atoms, 16 k-points, further k-points of its own for the field's response): 4.8 min on 16 vCPUs (AMD EPYC)."]}}